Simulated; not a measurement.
{"formula": "YO(NO3)", "space_group": "Pcca", "property": "surface energy and band edges", "of": {"face": "(0 1 0)", "termination": "O, with N at 1.19 Å beneath it as cut"}, "method": {"name": "r²SCAN+rVV10 on a slab, with HSE06 for the band edges that are marked so", "program": "dft", "known_error": "In our tests on ten faces, ionisation energies were on average 0.4 eV off in HSE06 and 0.8 in r²SCAN, and up to 1.1 and 1.7 too low (MgO), and seven faces' affinities 0.3 and 0.4 eV off on average, and up to 0.9 and 1.2; the surface energy is untested."}, "notes": ["Layers, chains or molecules can stay where the learned potential left them, with forces under the limit, so the outer atoms' moves are unsure.", "The cut breaks no bond between nearest neighbours.", "The slab is bare and stoichiometric. A learned potential (PET-OMat) chose its cut and starting positions, from which r²SCAN+rVV10 relaxed it, with its middle held. A reconstruction may have been missed.", "The remaining notes are on the crystal's structure and ground state.", "The gap in r²SCAN+rVV10 is typically 20 to 30% too narrow, by our tests."], "caution": "The crystal's structure or ground state is in some doubt; see the notes after the results.", "values": {"surface_energy_J_per_m2": 0.18, "cleavage_energy_meV_per_A2": 22.8, "ionisation_energy_eV": 8.31, "electron_affinity_eV": 5.01, "ionisation_energy_hse06_eV": 8.99, "electron_affinity_hse06_eV": 4.46, "gap_at_face_eV": 3.3, "tensile_surface_stress_averaged_over_directions_N_per_m": 0.7, "outer_atoms_move_out_from_slab_middle_A": {"O": 0.02}}, "structure": {"cell": {"a": 5.449, "b": 9.186, "c": 5.45}, "sites": [["Y", "4c", 0, 0.1228, 0.25], ["N", "4c", 0, 0.6435, 0.25], ["O", "4c", 0, 0.5136, 0.25], ["O", "4d", 0.25, 0, 0.0105], ["O", "8f", 0.1404, 0.2823, 0.8926]], "relaxed_in": "r²SCAN+rVV10", "starting_structure": "a calculated one from the Alexandria database", "slab": {"atoms": 72, "thickness_A": 27.6, "surface_cell": {"a": 5.45, "b": 5.45, "gamma": 90.0}}}, "ground_state": {"method": "r²SCAN+rVV10", "program": "dft", "energy_above_hull_meV_per_atom": 0, "magnetic_order": "none"}, "notes_on_the_results": {"notes": ["The remaining notes are on the crystal's structure and ground state.", "The crystal's relaxation moved far from the starting structure.", "Only estimates put some other structures of this formula higher, so one may still be lower. They rest partly on a stored DFT result in the DFT code's r²SCAN, shifted by a fit to the scale of the DFT code's r²SCAN+rVV10, and partly on a structure that a learned potential relaxed, and DFT didn't."]}, "run_times": {"this_property": ["The learned potential PET-OMat, first guess at the structure, which DFT may not use (24 atoms): 17 s on 4 vCPUs (AMD EPYC).", "The learned potential PET-OMat, screening and relaxations of candidate slabs (at most 128 atoms, 12 faces): 14 min on 16 vCPUs (Intel Xeon).", "r²SCAN+rVV10 relaxation in a fixed cell, 2 runs (9 k-points, cell with vacuum): 17 s (72 atoms, 3 steps) and 20 s (48 atoms, 5 steps) on 16 vCPUs (Intel Xeon).", "r²SCAN+rVV10 single point, 2 runs (16 k-points, cell with vacuum): 27 s (48 atoms) and 34 s (72 atoms) on 16 vCPUs (Intel Xeon).", "r²SCAN+rVV10 single point, 2 runs: 15 s (24 atoms, 48 k-points) and 30 s (48 atoms, 9 k-points, cell with vacuum) on 4 vCPUs (Intel Xeon).", "r²SCAN+rVV10 single point with band energies (72 atoms, 16 k-points, bands at 28 k-points, cell with vacuum): 71 s on 16 vCPUs (Intel Xeon).", "r²SCAN+rVV10 single point with band energies, 2 runs (24 atoms, bands at 1 k-point): 10 s (18 k-points) and 13 s (32 k-points) on 4 vCPUs (Intel Xeon).", "HSE06 single point with band energies (24 atoms, 18 k-points, bands at 5 k-points): 23 s on 16 vCPUs (AMD EPYC).", "HSE06 single point (48 atoms, 9 k-points, cell with vacuum): 52 s on 16 vCPUs (Intel Xeon).", "Together these used 4.8 vCPU-hours."]}}